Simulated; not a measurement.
{"property": "capture of carriers at a defect's level", "host": "α-quartz SiO₂", "formula": "SiO2", "space_group": "P3_221", "defect": "Sn on a site of Si next to a vacancy of O", "symbol": "Sn_Si–v_O", "level": "(0/-1)", "series": ["Capture at the levels of Sn_Si–v_O in α-quartz SiO₂", "Capture at the (0/-1) level of Sn_Si in α-quartz SiO₂, alone and with a neighbouring defect", "Capture at the (0/-1) level of v_O in α-quartz SiO₂, alone and with a neighbouring defect"], "method": "Every value is calculated by DFT, and not measured, in our plane-wave PAW DFT code. Each is under its method's name: the screened hybrid HSE06; DD-r²SCAN, which is r²SCAN with a share of 1/ε∞ = 0.417 of unscreened exact exchange; the middle-range hybrid HISS; or plain r²SCAN, whose gap is too narrow. The cell has 144 sites, on r²SCAN's lattice, with one mean-value k-point and smooth cutoffs centred on 510 eV (HSE06 and HISS) and 540 eV (DD-r²SCAN and r²SCAN). Each charge's start came from a search of many sites, shapes and spins in r²SCAN and HSE06, on an earlier build. HSE06 relaxed those starts. To find two states that a downhill path joins, one charge's structure is then given the other charge and relaxed. Each method relaxed both states at those spins, and followed each along the line through the minima, with closed shells kept unpolarised. Lower electronic states were searched for at both minima's structures, and not at the other points. The points take a looser SCF tolerance than the default, which moved a test's energy by under 0.2 meV. Where the carrier leaves its orbital on the defect, the difference of the two curves is extended as a straight line. Levels have Kumagai and Oba's correction (Phys. Rev. B 89, 195205), and count from that method's own band edges. The ions beyond the cell are added, as a second vibration that a point charge displaces, to the relaxation energies, Huang–Rhys factors, light, barriers and cross-sections. Cross-sections follow Alkauskas, Yan and Van de Walle (Phys. Rev. B 90, 075202), on each method's anharmonic curves. All take HSE06's electron–phonon coupling with the bands within 26 meV of the edge, uncorrected for the cell's charge, and a point charge's Sommerfeld factor at HSE06's harmonic mean mass. That analysis is by our own code. There is no spin–orbit coupling, dispersion term, vibrational entropy or narrowing of the gap by vibrations.", "lab_check": {"result": "This kind missed most of the marks that were set before it was compared with measurements. Only its levels passed. The figures are HSE06's, mostly for Si, Ge and GaN, and no gate oxide or silicon nitride was checked.", "levels": "Passed in HSE06 and DD-r²SCAN, and missed in the other two. 55 of 57 were found, and missed by 0.13 eV on average (10% of the gap), and by up to 0.67. DD-r²SCAN's missed by 0.13, HISS's by 0.18 and r²SCAN's by 0.28. Differences within a host missed by 0.14 eV, which is 90% of their mean size, though those over 0.2 eV had the right sign in 93% of pairs. The only three in oxides (Ga₂O₃ and ZnO) were all about 0.4 eV too shallow (34 to 71% of their depth). HSE06's gaps of GaN and AlN are 8% too narrow, and the other hybrids' 5 to 16% too wide. Oxides' gaps may be further off.", "relaxation_energies": "Missed. 20 were too large by 0.17 eV on average (53% of the measured mean), as an offset and not a factor, and the other hybrids' were larger still. In GaN about 0.07 eV of that comes from how the measured ones are defined. Changes within a host were good to 28%, and those over 0.1 eV had the right sign in 96% of pairs. Ten phonon energies were 37% too low, largely as they leave out the ions beyond the cell.", "light": "Missed. All 16 energies were too low, by 0.45 eV on average (17%; DD-r²SCAN's missed by 12% and HISS's by 11%) and by up to 1.3 in ZnO, though changes over 0.2 eV within a host all had the right sign. Ten widths in GaN were within 11% on average, but their order was unreliable.", "cross_sections": "Missed badly. 30 of 44 got a value. The 16 that release under three times their relaxation energy were off by a median factor of 10, and by up to 10⁵. The other 14 were off by a median factor of about 6,000, and by up to 10¹⁰ or more, nearly all too low, as were all 7 at attractive centres.", "barriers": "Missed. The cross-sections' own had a value for only 11, which missed by 0.02 eV on average, or as much as their size. Of the 16 classical barriers on the curves, 8 were under 0.1 eV, and the rest were 0.12 to 2.3 eV. So a high barrier or a small cross-section here doesn't show that the real capture is slow."}, "known_error": "A random sample, of 69 levels of 25 defects, was repeated in HSE06 in a cell about twice as large, at one k-point. In gaps over 2 eV the levels moved by 0.3% of the gap on average, the relaxation energies by 1.5% of their mean and the barriers by 5% of theirs. In narrower gaps those were 1.3%, 7% and 27%, the last mostly in a few cases. Cross-sections typically moved under twofold, but at worst by over 10⁵ (in Ge). By the later, fuller set of those repeats, about one in nine distances between the minima, and one in seven Huang–Rhys factors, moved by 10% or more. Searching 26 crossings in all coordinates changed their barriers by about 20% of their mean, and lowered 5 by over 0.1 eV. In a small cell, VASP's HSE06 repeated 172 sums of the two relaxation energies to 0.3% of their mean in the wider gaps, and to 0.5% in the narrower. In one more it ended in another electronic state, and was 55% higher. A barrier that rests on an extended curve is rough. Searching 61 defects again, with three times the random moves, found a lower state at 7 of their 183 stable charges (4%).", "definitions": "Q is the mass-weighted distance along the straight line from the higher charge's minimum (x = 0) to the lower's (x = 1). A charge's relaxation energy is its energy at the other's structure above its own minimum. Its phonon energy is from the cell's curvature along Q about that minimum, and its Huang–Rhys factor counts the phonons in its relaxation. A barrier on the curves is the least classical energy at which the two states meet, with the carrier at its band's edge. Tunnelling or a crossing off the line can make a real activation energy far lower, and a repulsive centre's field adds to it. Marcus's is (released − λ)²/4λ, for the mean relaxation energy λ, where the two are within twofold. A capture is inverted if it releases more than the final charge's relaxation energy. Light's energies are vertical ones, between the level and that band's edge. They're given where they lie in the gap and both charges keep the carrier on the defect, and don't show that it glows. A width is at half height, for a Gaussian. It takes one vibration along the line for all those in the cell, and so is narrower than they would give wherever soft and stiff ones both take part. A cross-section is for direct capture by many phonons alone, into one final structure, and is the coefficient over √(3kT/m), with the density-of-states mass. It leaves out capture through excited or hydrogen-like states, other vibrations, Auger capture and light, so a real one can be far larger. The carrier is taken to be in its band, though many oxides trap holes by themselves. A host's atom between the sites, with an empty site beside it, has sometimes just swung aside by about 1 Å, with its bonds whole. A small v is a vacancy.", "notes_with_values_in_HSE06_unless_they_name_another_method": ["Some of these results are doubtful; see the notes after them."], "band_gap_eV": {"HSE06": 7.82, "DD-r²SCAN": 10.58, "HISS": 8.97, "r²SCAN": 6.61}, "level_above_valence_band_eV": {"HSE06": 6.44, "DD-r²SCAN": 8.24, "HISS": 7.31, "r²SCAN": 5.45}, "distance_between_the_minima_u½Å": {"HSE06": 5.76, "DD-r²SCAN": 5.9, "HISS": 5.9, "r²SCAN": 5.71}, "longest_move_of_an_atom_Å": {"HSE06": 0.54, "DD-r²SCAN": 0.54, "HISS": 0.54, "r²SCAN": 0.54}, "part_of_each_relaxation_energy_from_ions_beyond_the_cell_eV": 0.33, "states": [{"charge": 0, "net_spin_μB": 0, "structure_in_HSE06": "One Sn lies 0.48 Å from a 4-fold site of Si, with 3 O at 1.94 to 1.95 Å and 1 Si at 2.59 Å. A 2-fold site of O is empty, 1.14 Å from the Sn.", "relaxation_energy_eV": {"HSE06": 1.67, "DD-r²SCAN": 1.8, "HISS": 1.79, "r²SCAN": 1.61}, "phonon_energy_meV": {"HSE06": 19, "DD-r²SCAN": 19, "HISS": 19, "r²SCAN": 19}, "Huang_Rhys_factor": {"HSE06": 74.0, "DD-r²SCAN": 79.0, "HISS": 79.0, "r²SCAN": 71.0}}, {"charge": -1, "net_spin_μB": 1, "structure_in_HSE06": "One Sn lies 0.65 Å from a 4-fold site of Si, with 3 O at 2.03 to 2.04 Å. A 2-fold site of O is empty, 1.08 Å from the Sn.", "relaxation_is_a_rough_one_from_an_extended_curve_in": "r²SCAN", "relaxation_energy_eV": {"HSE06": 1.71, "DD-r²SCAN": 1.95, "HISS": 1.91, "r²SCAN": 1.66}, "phonon_energy_meV": {"HSE06": 21, "DD-r²SCAN": 22, "HISS": 22, "r²SCAN": 21}, "Huang_Rhys_factor": {"HSE06": 67.0, "DD-r²SCAN": 77.0, "HISS": 75.0, "r²SCAN": 66.0}}], "electron_capture": {"reaction": "Sn_Si–v_O(0) + e⁻ → Sn_Si–v_O(-1)", "centre": "neutral", "energy_released_eV": {"HSE06": 1.38, "DD-r²SCAN": 2.34, "HISS": 1.67, "r²SCAN": 1.16}, "barrier_rests_on_an_extended_curve_in": "DD-r²SCAN and r²SCAN", "barrier_on_the_curves_eV": {"HSE06": 0.02, "DD-r²SCAN": 0.02, "HISS": 0.01, "r²SCAN": 0.05}, "Marcus's_barrier_eV": {"HSE06": 0.01, "DD-r²SCAN": 0.03, "HISS": 0.0, "r²SCAN": 0.03}, "emitted_light_eV": {"DD-r²SCAN": 0.39}, "absorbed_light_that_frees_the_carrier_eV": {"HSE06": 3.05, "DD-r²SCAN": 4.14, "HISS": 3.46, "r²SCAN": 2.77}, "direct_multiphonon_cross_section_at_300_K_cm²": {"HSE06": 6.4e-15, "DD-r²SCAN": 6.9e-15, "HISS": 9.2e-15, "r²SCAN": 2.6e-15}, "its_range_among_the_hybrids_in_decades": 0.2, "in_HSE06": {"coupling_eV_per_u½Å": 0.017, "coupling_taken_at": "Sn_Si–v_O(-1)", "Sommerfeld_factor_at_300_K": 1.0, "coefficient_at_300_K_cm³_per_s": 1.1e-07, "cross_section_cm²": {"150 K": 9.2e-15, "450 K": 5.1e-15}, "its_activation_energy_near_300_K_eV": -0.01}}, "hole_capture": {"reaction": "Sn_Si–v_O(-1) + h⁺ → Sn_Si–v_O(0)", "centre": "attractive", "energy_released_eV": {"HSE06": 6.44, "DD-r²SCAN": 8.24, "HISS": 7.31, "r²SCAN": 5.45}, "barrier_on_the_curves_eV": {"HSE06": "over 2.5", "DD-r²SCAN": "over 2.5", "HISS": "over 2.5", "r²SCAN": "over 2.5"}, "Marcus's_barrier_eV": {"HSE06": "over 2.5", "DD-r²SCAN": "over 2.5", "HISS": "over 2.5", "r²SCAN": 2.22}, "emitted_light_eV": {"HSE06": 4.77, "DD-r²SCAN": 6.44, "HISS": 5.52, "r²SCAN": 3.84}, "its_width_at_0_K_eV": {"HSE06": 0.59, "DD-r²SCAN": 0.6, "HISS": 0.6, "r²SCAN": 0.58}, "absorbed_light_that_frees_the_carrier_eV": {"DD-r²SCAN": 10.19}, "doubts_on_the_cross_section": "In HSE06 the capture releases over three times its relaxation energy, where one vibration gives far too little, and other routes usually take over. An attractive centre often captures much faster through its hydrogen-like states.", "direct_multiphonon_cross_section_at_300_K_cm²": {"HSE06": "under 1e-24", "DD-r²SCAN": "under 1e-24", "HISS": "under 1e-24", "r²SCAN": "under 1e-24"}, "in_HSE06": {"coupling_eV_per_u½Å": 0.01, "coupling_taken_at": "Sn_Si–v_O(0)", "Sommerfeld_factor_at_300_K": 63.0}}, "agreement_between_methods": {"the_level_lies": {"in the gap's upper half": "HSE06, DD-r²SCAN, HISS and r²SCAN"}, "the_lower_barrier_on_the_curves_is": {"the electron's": "HSE06, DD-r²SCAN, HISS and r²SCAN"}, "the_electron's_capture_is": {"not inverted": "HSE06, HISS and r²SCAN", "inverted": "DD-r²SCAN"}, "the_hole's_capture_is": {"inverted": "HSE06, DD-r²SCAN, HISS and r²SCAN"}, "range_of_λ_among_the_hybrids_as_percent_of_its_mean": 10}, "atoms_in_HSE06": {"orbital_that_takes_the_carrier": "By Löwdin's projections at x = 0.4 and one k-point, which can make like atoms differ, it has 45% on Sn1 (mostly p), 23% on Si1 (mostly s) and 9% on O1 (mostly p), and 1% on the half of the atoms that is furthest from the defect.", "bonds_and_near_distances_that_change_most_Å_from_0_to_-1": ["Si1–Sn1 2.593 → 2.701", "Sn1–O1 1.939 → 2.041", "O2–Sn1 1.949 → 2.035", "O3–Sn1 1.954 → 2.027", "Si1–O4 1.595 → 1.638", "Si1–O5 1.603 → 1.643"], "shortest_distances_between_a_vacancy's_neighbours_Å": ["Si–Sn 2.59 → 2.70 (3.06 in the perfect crystal)"], "columns": "atom | place at x = 0, in Å from the defect's middle | move to x = 1, in Å | moments at x = 0 and 1, in μB | Bader charges likewise", "nearest_atoms": ["Sn1 | 0.21 -0.48 0.21 | 0.15 0.21 0.09 | 0.00 0.39 | 1.82 1.59", "Si1 | -1.13 1.06 -1.38 | -0.15 -0.08 -0.06 | 0.00 0.27 | 2.77 2.37", "O1 | 1.98 -0.45 1.01 | 0.25 -0.45 -0.16 | 0.00 0.09 | -1.51 -1.55", "O2 | 0.32 -2.06 -0.93 | 0.01 0.16 0.00 | 0.00 0.00 | -1.52 -1.55", "O3 | -0.70 -1.32 1.73 | 0.04 0.00 -0.02 | 0.00 0.03 | -1.51 -1.54", "O4 | -2.00 2.15 -0.61 | -0.15 0.02 -0.13 | 0.00 0.02 | -1.68 -1.68", "O5 | -0.17 1.71 -2.49 | -0.10 -0.01 -0.03 | 0.00 0.02 | -1.68 -1.69", "O6 | -2.08 -0.05 -2.03 | -0.26 0.13 -0.27 | 0.00 0.06 | -1.67 -1.68", "O7 | 4.30 -1.40 1.64 | 0.22 -0.08 0.15 | 0.00 0.01 | -1.67 -1.68"]}, "curves_in_HSE06": {"columns": "x | Q in u½Å | the cell's energy in eV above its own minimum, of Sn_Si–v_O(0) | of Sn_Si–v_O(-1). Brackets mark a point that the curve leaves out, as one charge's electrons are changing their state there or before it, and a dash one that wasn't obtained.", "points": ["-1.23 | -7.06 | 2.615 | –", "-0.93 | -5.35 | 1.422 | –", "-0.63 | -3.66 | 0.625 | (2.399)", "-0.32 | -1.86 | 0.153 | (1.872)", "0.00 | 0.00 | 0.000 | 1.376", "0.20 | 1.15 | 0.054 | 0.970", "0.40 | 2.31 | 0.214 | 0.582", "0.60 | 3.46 | 0.479 | 0.272", "0.80 | 4.61 | 0.853 | 0.071", "1.00 | 5.76 | 1.341 | 0.000", "1.28 | 7.40 | 2.236 | 0.152", "1.56 | 9.00 | 3.346 | 0.605", "1.85 | 10.67 | 4.734 | 1.399", "2.16 | 12.44 | 6.464 | 2.597"]}, "host_crystal": {"primitive_cell_Å": ["4.9192 0.0000 0.0000", "-2.4596 4.2602 0.0000", "0.0000 0.0000 5.4160"], "supercell_matrix": [[-2, 1, 0], [-2, -3, 0], [2, 1, 2]], "nearest_image_Å": 13, "means_over_directions_in_r²SCAN": {"optical_permittivity": 2.4, "static_permittivity": 4.5, "mean_longitudinal_optical_phonon_meV": 124}, "masses_of_one_band_and_valley_in_HSE06": {"electron": {"density_of_states": 0.49, "harmonic_mean": 0.49}, "hole": {"density_of_states": 4.2, "harmonic_mean": 3.0}}}, "notes_on_the_results": {"notes_with_values_in_HSE06_unless_they_name_another_method": ["A level that involves a strongly relaxed state can depend on the cell. "]}, "run_times": ["HSE06 relaxation and search for lower electronic states in our DFT code, 3 runs (143 atoms): 16 to 25 s each on one H200.", "HSE06 in our DFT code: both charges' relaxations, the points of both curves, and the searches for lower electronic states (143 atoms): 145 s on one H200.", "HSE06 relaxation of the perfect supercell, and band edges in the primitive cell, in our DFT code (144 atoms): 15 s on one H200.", "HSE06 electron–phonon couplings with the band edges in our DFT code (143 atoms): 105 s on one H200.", "DD-r²SCAN in our DFT code: both charges' relaxations, the points of both curves, and the searches for lower electronic states (143 atoms): 186 s on one H200.", "DD-r²SCAN relaxation of the perfect supercell, and band edges in the primitive cell, in our DFT code (144 atoms): 14 s on one H200.", "HISS in our DFT code: both charges' relaxations, the points of both curves, and the searches for lower electronic states (143 atoms): 198 s on one H200.", "HISS relaxation of the perfect supercell, and band edges in the primitive cell, in our DFT code (144 atoms): 24 s on one H200.", "r²SCAN in our DFT code: both charges' relaxations, the points of both curves, and the searches for lower electronic states (143 atoms): 335 s on 32 vCPUs (AMD EPYC).", "r²SCAN relaxation of the perfect supercell, and band edges in the primitive cell, in our DFT code (144 atoms): 10 s on 32 vCPUs (AMD EPYC)."]}